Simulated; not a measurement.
{"formula": "NaSr2BiO", "space_group": "P4/mmm", "property": "effective masses", "method": {"name": "r²SCAN+rVV10 without spin–orbit coupling or phonons, as the bare bands' conductivity masses, averaged over each edge's carriers at 300 K", "program": "The DFT code and BoltzTraP2 26.3.1", "known_error": "In our tests on two lead chalcogenides, of whose gaps spin–orbit coupling takes much, masses without it were about four times the measured ones or more."}, "notes": ["A carrier's mass is the harmonic mean over directions.", "The distance to the next band is the least at one k-point, among the states within 0.1 eV of the edge.", "The remaining notes are on the crystal's structure and ground state.", "The ground state's two gaps alone don't show whether spin–orbit coupling has inverted the bands.", "Without spin–orbit coupling, the gap in r²SCAN+rVV10 of a compound of Pb, Bi or Po can be far wider than the real one, as it is in PbTe and Bi₂Te₃.", "With spin–orbit coupling a gap in r²SCAN+rVV10 is usually too narrow, unless the bands are inverted, so it needn't be nearer the real one than the gap without."], "caution": "Some of these results are doubtful; see the notes after them.", "structure": {"cell": {"a": 5.087, "c": 4.819}, "sites": [["Na", "1a", 0, 0, 0], ["Sr", "2e", 0, 0.5, 0.5], ["Bi", "1c", 0.5, 0.5, 0], ["O", "1b", 0, 0, 0.5]], "relaxed_in": "r²SCAN+rVV10", "starting_structure": "a calculated one from the Alexandria database"}, "values": {"electron_mass_mₑ": 0.2, "electron_masses_by_direction_mₑ": {"in the ab plane": 0.29, "along c": 0.13}, "electron_density_of_states_mass_mₑ": 0.2, "effective_density_of_conduction_states_at_300_K_per_cm3": 2.2e+18, "conduction_bottom_at": "Γ", "distance_to_the_next_conduction_band_eV": 1.0, "hole_mass_mₑ": 0.16, "hole_masses_by_direction_mₑ": {"in the ab plane": 0.65, "along c": 0.066}, "hole_density_of_states_mass_mₑ": 0.28, "effective_density_of_valence_states_at_300_K_per_cm3": 3.8e+18, "valence_top_at": "Γ", "distance_to_the_next_valence_band_eV": 0.22}, "ground_state": {"method": "r²SCAN+rVV10", "program": "dft", "energy_above_hull_meV_per_atom": 21, "magnetic_order": "none"}, "notes_on_the_results": {"notes": ["Spin–orbit coupling, which is left out, takes much of HSE06's gap, so the real masses may be far from these, and even several times lighter.", "Spin–orbit coupling may invert these bands, which would make these masses false."]}, "run_times": {"this_property": ["r²SCAN+rVV10 single point with band energies, 4 runs (5 atoms, 180 k-points): from 5 s (bands at 71 k-points) to 6 s (bands at 54 k-points) on 4 vCPUs (AMD EPYC), summing to 21 s.", "r²SCAN+rVV10 single point with band energies, 2 runs (5 atoms, 180 k-points, bands at 320 k-points): 4 to 7 s each on 16 vCPUs (Intel Xeon).", "BoltzTraP2, band interpolation and Boltzmann transport (5 atoms, 4 bands, 318 irreducible k-points): 10 s on 4 vCPUs (Intel Xeon).", "Together these used 5.0 vCPU-minutes."]}}